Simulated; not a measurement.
{"formula": "BiSb3Te6", "space_group": "Cm", "property": "point defect", "of": {"defect": "interstitial Te"}, "method": {"name": "DD-RSH-CAM supercell at one k-point, with the atoms held where r²SCAN+rVV10 left them after a search in PBEsol, and corrected for its size", "program": "VASP 6.6.1, with our DFT code for the band gap and the permittivities, and pydefect 0.10.1 for the correction", "known_error": "This sort of defect wasn't checked systematically, but donors' levels deeper than 0.1 eV were 0.4 eV from measured ones on average, and anion vacancies' 0.2 eV."}, "notes": ["Those differ slightly, which adds to the error of any difference between the runs, and can by itself fail a check.", "VASP then ran DD-RSH-CAM on six of the defect's structures and on the perfect cell, with the atoms held. Those are the states that were stable in r²SCAN or might become so, and the hybrid hasn't tested any other charge. The valence-band top is the perfect cell's highest level, moved by r²SCAN's step from its k-point to the true top, and the gap of 0.4 eV is DD-RSH-CAM's by our DFT code. These values leave out spin–orbit coupling, which narrows the ground state's gap by 0.29 eV. DD-RSH-CAM's share of exact exchange falls from 100% at short range to 3% at long range, which is the inverse of the crystal's electronic permittivity, and is half way between at 0.4 Å.", "Each charge's spin was chosen in PBEsol, at a k-point that splits degenerate levels, so a higher one may be the true one. Only its likeliest places were calculated, so a lower one may have been missed. Only the nearest neighbours are listed, so longer bonds may be left out.", "The remaining notes are on the crystal's structure and ground state.", "The ground state's two gaps alone don't show whether spin–orbit coupling has inverted the bands.", "Without spin–orbit coupling, the gap in r²SCAN+rVV10 of a compound of Pb, Bi or Po can be far wider than the real one, as it is in PbTe and Bi₂Te₃.", "With spin–orbit coupling a gap in r²SCAN+rVV10 is usually too narrow, unless the bands are inverted, so it needn't be nearer the real one than the gap without."], "caution": "Some of these results are doubtful; see the notes after them.", "structure": {"cell": {"a": 20.88, "b": 4.313, "c": 7.473, "beta": 96.87}, "sites": [["Bi", "2a", 0, 0, 0], ["Sb", "2a", 0.1931, 0, 0.3981], ["Sb", "2a", 0.4961, 0, 0.5022], ["Sb", "2a", 0.6881, 0, 0.8981], ["Te", "2a", 0.095, 0, 0.6962], ["Te", "2a", 0.2715, 0, 0.0896], ["Te", "2a", 0.4147, 0, 0.7988], ["Te", "2a", 0.5965, 0, 0.2028], ["Te", "2a", 0.7718, 0, 0.5937], ["Te", "2a", 0.9153, 0, 0.3132]], "relaxed_in": "r²SCAN+rVV10", "starting_structure": "a calculated one from the Alexandria database"}, "values": {"host_band_gap_eV": 0.37, "stable_charges": null, "transition_levels": [{"charges": "+4/+2", "above_valence_band_eV": 0.02, "below_conduction_band_eV": 0.35}, {"charges": "+2/+1", "above_valence_band_eV": null, "below_conduction_band_eV": null}, {"charges": "+1/0", "above_valence_band_eV": null, "below_conduction_band_eV": null}]}, "ground_state": {"method": "r²SCAN+rVV10", "program": "our DFT code", "energy_above_hull_meV_per_atom": 0, "magnetic_order": "none"}, "notes_on_the_results": {"notes": ["Charges from +4 to −2 were calculated, in a supercell of 50 atoms whose images lie 11.4 Å apart. There, at one mean-value k-point, away from Γ, VASP relaxed 25 defect structures with PBEsol, and then, with r²SCAN+rVV10, the best at each charge that the defect held. A relaxation stops, often at its first step in the second functional, once it is predicted to gain under 4 meV more in the first or 8 meV in the second, and that gain is counted. One that runs out of steps may have up to 50 meV left. The size correction (after Kumagai and Oba) uses a static permittivity of 24 to 196 by axis, from our DFT code's perturbation theory with r²SCAN. That functional gives this crystal a direct gap of only 0.38 eV, so the permittivity is a rough one, from a coarse k-mesh that avoids the points of high symmetry.", "A carrier is widely spread in the hybrid. In so small a cell its exchange with itself and the size correction then make its level too deep, so that isn't settled.", "As the Fermi level rises through the gap, the defect's charge seems to go from +4 to +2, then +1, then 0. (+4/+2) lies 0.02 eV above the valence-band top and 0.35 eV below the conduction-band bottom. It takes more than one electron at once (negative U), and there the charge +3 lies 0.12 eV higher. (+2/+1) isn't settled, and came out 0.05 eV above the valence-band top and 0.32 eV below the conduction-band bottom. (+1/0) isn't settled, and came out 0.26 eV above the valence-band top and 0.11 eV below the conduction-band bottom. No negative state was found to be stable in the gap (though the crossing (0/−2) lies only 0.24 eV inside the conduction band).", "Counting from the valence-band top, the study from r²SCAN+rVV10's energies, in HSE06's gap of 0.5 eV, has (+4/+2) at 0.08 eV; (+2/0) at 0.21 eV. That puts (+4/+2) 0.43 eV and (+2/0) 0.31 eV below HSE06's conduction-band bottom.", "At a charge of 0, it has 3 Te at 2.75 to 3.13 Å and 1 Bi at 2.86 Å, and one Te atom has moved 1.1 Å away from it. At a charge of +1, with one unpaired electron and 37% of the atoms' spin on one Te, it has 3 Te at 2.70 to 3.20 Å and 1 Sb at 2.89 Å, and one Te atom has moved 1.1 Å away from it. At a charge of +2, it has 5 Te at 2.73 to 3.31 Å and 1 Sb at 3.01 Å, and one Te atom has moved 0.9 Å away from it. At a charge of +4, it has 6 Te at 2.97 to 3.03 Å, 1 Bi at 3.55 Å and 1 Sb at 3.56 Å.", "At a charge of +1 a carrier has a wide orbital, which in so small a cell gains up to 0.05 eV too much by exchange with itself, so it may be bound that much less.", "That near the valence-band top, and at so high a charge, (+4/+2) and (+2/+1) may not lie in the gap at all, given the error of the correction for the cell's size. The search stops at a charge of +4, though the defect has more electrons to lose. So a level may be missing where the Fermi level is low."]}, "run_times": {"this_property": ["Our DFT code, r²SCAN DFPT permittivity and Born charges with their ground state (10 atoms, 135 k-points, 675-point k-mesh for the density and further k-points of its own for the field's response): 6.2 min on 16 vCPUs (AMD EPYC).", "Our DFT code, RPA@r²SCAN dielectric matrix at one q-point with its ground state (10 atoms, 4 k-points, 1,394 empty bands, 150 eV screening cutoff): 57 s on 16 vCPUs (AMD EPYC).", "Our DFT code, DD-RSH-CAM single point (10 atoms, 64 k-points): 4.8 min on 16 vCPUs (AMD EPYC).", "Our DFT code, DD-RSH-CAM's screened stand-in single point with band energies (10 atoms, 64 k-points, bands at 7 k-points): 9.8 min on 16 vCPUs (AMD EPYC).", "Our DFT code, r²SCAN single point, 2 runs (10 atoms): 8 s (36 k-points) and 26 s (135 k-points) on 4 vCPUs (AMD EPYC).", "Our DFT code, r²SCAN single point with band energies (10 atoms, 80 k-points, bands at 130 k-points): 25 s on 16 vCPUs (AMD EPYC).", "Our DFT code, r²SCAN single point with band energies, 3 runs (10 atoms): from 19 s (64 k-points, bands at 4 k-points) to 23 s (80 k-points, bands at 5 k-points) on 4 vCPUs (AMD EPYC), summing to 63 s.", "Our DFT code, HSE06 single point with band energies (10 atoms, 64 k-points, bands at 6 k-points): 6.8 min on 16 vCPUs (AMD EPYC).", "Our DFT code, r²SCAN DFPT permittivity and Born charges with their ground state (10 atoms, 25 k-points): 2.1 min on 16 vCPUs (AMD EPYC).", "Our DFT code, r²SCAN DFPT Γ-point phonons with their ground state (10 atoms, 25 k-points): 9.8 min on 16 vCPUs (AMD EPYC).", "pydefect, finite-size charge corrections, 30 runs: 2 to 4 s each on 4 vCPUs, summing to 86 s.", "Its runs, timed or not, include those on the perfect crystal, and the semilocal search for the defect's structures."]}}